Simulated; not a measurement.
{"formula": "Ba4Bi2O", "space_group": "P2_1/m", "property": "Bader charges", "method": {"name": "r²SCAN+rVV10, with Bader's analysis of the density", "program": "our DFT code", "known_error": "In our tests on over 100 crystals, our DFT code's and VASP's mean charges of an element differed by 0.01 e in the median, and by about 0.3 e at most, in perchlorates, where our DFT code's match a calculation with all the electrons."}, "notes": ["Sites are numbered by element in the order of the structure's list, and are given only where an element's atoms differ by 0.05 e or more.", "A Bader charge is not an oxidation state: in a salt it's usually smaller, and in an alloy it also counts how the atoms share the space.", "Our own script averages the atoms' charges, and gives any maximum of the density on a bond between two like atoms of a non-metal or metalloid to those atoms.", "The values leave out spin–orbit coupling.", "The remaining notes are on the crystal's structure and ground state.", "The ground state's two gaps alone don't show whether spin–orbit coupling has inverted the bands.", "Without spin–orbit coupling, the gap in r²SCAN+rVV10 of a compound of Pb, Bi or Po can be far wider than the real one, as it is in PbTe and Bi₂Te₃.", "With spin–orbit coupling a gap in r²SCAN+rVV10 is usually too narrow, unless the bands are inverted, so it needn't be nearer the real one than the gap without."], "caution": "The crystal's structure or ground state is in some doubt; see the notes after the results.", "structure": {"cell": {"a": 7.297, "b": 7.651, "c": 10.478, "beta": 111.38}, "sites": [["Ba", "2e", 0.0863, 0.25, 0.3512], ["Ba", "2e", 0.1312, 0.25, 0.9513], ["Ba", "4f", 0.4808, 0.5025, 0.731], ["Bi", "2e", 0.7009, 0.25, 0.0391], ["Bi", "2e", 0.8061, 0.25, 0.5858], ["O", "2e", 0.2983, 0.25, 0.2117]], "relaxed_in": "r²SCAN+rVV10", "starting_structure": "a calculated one from the Alexandria database"}, "values": {"mean_charges_e": {"Ba": 1.28, "Bi": -1.86, "O": -1.43}, "charges_of_unlike_sites_e": {"Ba1": 1.29, "Ba2": 1.32, "Ba3": 1.26, "Bi1": -1.81, "Bi2": -1.9}, "mean_basin_volumes_Å3": {"Ba": 32.1, "Bi": 63.3, "O": 17.2}}, "ground_state": {"method": "r²SCAN+rVV10", "program": "our DFT code", "energy_above_hull_meV_per_atom": 51, "magnetic_order": "none"}, "notes_on_the_results": {"notes": ["The remaining notes are on the crystal's structure and ground state.", "The crystal lies 51 meV per atom above another structure of this formula, one from the Materials Project in space group I4mm."]}, "run_times": {"this_property": ["Our DFT code, r²SCAN+rVV10 single point with Bader charges (14 atoms, 72 k-points): 14 s on 16 vCPUs (AMD EPYC)."]}}